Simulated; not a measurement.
{"formula": "HgCd2S3", "space_group": "Cc", "property": "point defect", "of": {"defect": "In on Cd's site", "site": ["Cd", "4a", 0.4985, 0.0829, 0.5002]}, "method": {"name": "HSE06 supercell at one k-point, with the atoms held where r²SCAN+rVV10 left them after a search in PBEsol, and corrected for its size", "program": "VASP 6.6.1, with our DFT code for the band gap and the permittivities, and pydefect 0.10.1 for the correction", "known_error": "Twenty donors' levels were 0.13 eV from measured ones on average, but the eight deeper than 0.1 eV were 0.3 off and the worst 1.2."}, "notes": ["Only the nearest neighbours are listed, so longer bonds may be left out.", "A shallow level's depth isn't the hybrid's own, since the model takes its mass and permittivity from the study in r²SCAN.", "The remaining notes are on the crystal's structure and ground state.", "Without spin–orbit coupling, a narrow gap in r²SCAN+rVV10 of a compound of Sb, Te, Hg or Tl can be too wide as well as too narrow."], "caution": "Some of these results are doubtful; see the notes after them.", "structure": {"cell": {"a": 7.182, "b": 12.436, "c": 7.188, "beta": 109.53}, "sites": [["Hg", "4a", 0, 0.0841, 0], ["Cd", "4a", 0.0001, 0.25, 0.5002], ["Cd", "4a", 0.4985, 0.0829, 0.5002], ["S", "4a", 0.3729, 0.4159, 0.123], ["S", "4a", 0.3739, 0.2483, 0.6266], ["S", "4a", 0.3774, 0.0837, 0.1266]], "relaxed_in": "r²SCAN+rVV10", "starting_structure": "a calculated one from the Alexandria database"}, "values": {"host_band_gap_eV": 1.52, "stable_charges": [1, 0], "transition_levels": [{"charges": "+1/0", "above_valence_band_eV": 1.51, "below_conduction_band_eV": 0.01, "kind": "shallow donor"}]}, "ground_state": {"method": "r²SCAN+rVV10", "program": "our DFT code", "energy_above_hull_meV_per_atom": 18, "magnetic_order": "none"}, "notes_on_the_results": {"notes": ["Charges from +1 to −1 were calculated, in a supercell of 48 atoms whose images lie 11.0 Å apart. There, at one mean-value k-point, away from Γ, VASP relaxed ten defect structures with PBEsol, and then, with r²SCAN+rVV10, the best at each charge that the defect held. A relaxation stops, often at its first step in the second functional, once it is predicted to gain under 4 meV more in the first or 8 meV in the second, and that gain is counted. One that runs out of steps may have up to 50 meV left. The size correction (after Kumagai and Oba) uses a static permittivity of 11.8 to 12.6 by axis. Of two sites it is on the one that is lowest at a charge of +1, by 0.01 eV in PBEsol. Its other charges were started only there, and on another site its levels may differ.", "VASP then ran HSE06 on two of the defect's structures and on the perfect cell, with the atoms held. Those are the states that were stable in r²SCAN or might become so, and the hybrid hasn't tested any other charge. The valence-band top is the perfect cell's highest level, moved by r²SCAN's step from its k-point to the true top, and the gap of 1.5 eV is HSE06's by our DFT code. These values leave out spin–orbit coupling, which hardly changes the ground state's gap.", "As the Fermi level rises through the gap, the defect's charge goes from +1 to 0. (+1/0) is shallow: no deeper state of its electron was found, and a hydrogen-like model with a calculated band mass of 0.12 free-electron masses binds it by roughly 0.012 eV. No negative state was found to be stable in the gap.", "Counting from the valence-band top, the study from r²SCAN+rVV10's energies, in the same gap, has (+1/0) shallow, about 0.012 eV from the conduction-band bottom by a hydrogen-like model.", "At a charge of +1, it has 4 S at 2.47 Å, where Cd had 4 S at 2.53 Å.", "In HSE06 some of the charge is in a band at a charge of 0, so that state is left out.", "At a charge of −1 the extra electrons spread widely from each of the search's usual starting structures that settled in PBEsol, whose conduction band lies too low. So four distorted starting structures were relaxed again at a k-point where that band lies 0.66 eV higher. The lowest structure that kept those electrons localised was relaxed in r²SCAN+rVV10 at the usual k-point, and kept them there too.", "These further numbers aren't settled. A state at a charge of 0 isn't counted, since some of the charge is in a band. If it is counted, then by HSE06's own states, at +1 and 0, (+1/0) lies 0.64 eV inside the conduction band. The energy of so spread an electron depends on the cell. At its one k-point, the perfect crystal's lowest empty level lies 0.93 eV above the conduction-band bottom, and the electron gains up to 0.11 eV by exchange with itself."]}, "run_times": {"this_property": ["Our DFT code, r²SCAN single point, 2 runs (12 atoms): 10 s (32 k-points) and 32 s (135 k-points) on 4 vCPUs (AMD EPYC).", "Our DFT code, r²SCAN single point with band energies (12 atoms, 84 k-points, bands at 150 k-points): 22 s on 16 vCPUs (AMD EPYC).", "Our DFT code, r²SCAN single point with band energies, 2 runs (12 atoms): 18 s (4×4×4 k-mesh, bands at 4 k-points) and 33 s (84 k-points, bands at 5 k-points) on 4 vCPUs (AMD EPYC).", "Our DFT code, HSE06 single point (12 atoms, 63 k-points): 2.4 min on 16 vCPUs (AMD EPYC).", "Our DFT code, r²SCAN DFPT Γ-point phonons, permittivity and Born charges with their ground state (12 atoms, 84 k-points, 288-point k-mesh for the density and further k-points of its own for the field's response): 5.0 min on 16 vCPUs (AMD EPYC).", "pydefect, finite-size charge corrections, 11 runs: 1 to 3 s each on 4 vCPUs, summing to 26 s.", "Its runs, timed or not, include those on the perfect crystal, and the semilocal search for the defect's structures."]}}